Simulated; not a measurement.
{"formula": "La2GaAs", "space_group": "Cmcm", "property": "core-level shift in X-ray photoemission", "of": {"line": "Ga 2p", "reference": "gallium, in space group 64"}, "method": {"name": "r²SCAN without spin–orbit coupling, with a core electron lifted to the Fermi level on one atom in a supercell of 72 atoms, and the valence electrons relaxed (ΔSCF). Our own script subtracts the reference crystal's result", "program": "VASP 6.6.1", "known_error": "In our tests on 43 lines of metals it missed the measured shifts by 0.3 eV on average, and Pd's and Pt's in intermetallics were about 0.6 too high."}, "notes": ["A positive shift is a higher binding energy than the reference's. The initial-state part is from the level's depth in the ground state, and the screening part is positive where the hole is screened less well than in the reference. Satellites, vibrations and surfaces are left out.", "The level's depth is from the crystal's own cell, and the screening part from two runs of the supercell with the same settings, with the hole and without. There the hole's atom is a species of its own, and the others may have softer PAW files.", "The reference was calculated at its measured structure."], "values": {"binding_energy_from_the_fermi_level_eV": 1115.32, "binding_energy_shift_eV": -1.08, "initial_state_part_eV": -0.99, "screening_part_eV": -0.09, "counted_from": "the Fermi level", "reference_counted_from": "the Fermi level"}, "structure": {"cell": {"a": 4.446, "b": 24.621, "c": 4.284}, "sites": [["La", "4c", 0, 0.0659, 0.25], ["La", "4c", 0, 0.3117, 0.25], ["Ga", "4c", 0, 0.4681, 0.25], ["As", "4c", 0, 0.1886, 0.25]], "relaxed_in": "r²SCAN+rVV10", "starting_structure": "a calculated one from the Alexandria database"}, "ground_state": {"method": "r²SCAN+rVV10", "program": "our DFT code", "energy_above_hull_meV_per_atom": 24, "magnetic_order": "none"}, "run_times": {"this_property": ["VASP, r²SCAN ground state with its core levels, 2 runs: 2.0 min (4 atoms, 2,700 k-points) and 4.0 min (8 atoms, 384 k-points) on 16 vCPUs (AMD EPYC).", "VASP, r²SCAN ΔSCF core-level binding energy from a ground state and a core-hole run, 2 runs: 2.7 min (32 atoms, 36 k-points) and 2.0 h (72 atoms, 16 k-points) on 16 vCPUs.", "Together these used 34 vCPU-hours.", "Its runs, timed or not, include those on its reference."]}}